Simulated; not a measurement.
{"formula": "NaBC6H3F5", "space_group": "P2_1", "property": "surface energy and band edges", "of": {"face": "(1 0 -2)", "termination": "F, with H at 0.11 Å beneath it as cut"}, "method": {"name": "r²SCAN+rVV10 on a slab, with HSE06 for the band edges that are marked so", "program": "dft", "known_error": "In our tests on ten faces, ionisation energies were on average 0.4 eV off in HSE06 and 0.8 in r²SCAN, and up to 1.1 and 1.7 too low (MgO), and seven faces' affinities 0.3 and 0.4 eV off on average, and up to 0.9 and 1.2; the surface energy is untested."}, "notes": ["The band edges are the crystal's own, and leave out the face's states in the gap.", "Layers, chains or molecules can stay where the learned potential left them, with forces under the limit, so the outer atoms' moves are unsure.", "The cut breaks 4.2 Na–H (2.35 to 2.40 Å) and 2.1 Na–F (2.31 Å) bonds per nm², for the two new faces together.", "The slab is bare and stoichiometric. A learned potential (PET-OMat) chose its cut and starting positions, from which r²SCAN+rVV10 relaxed it, with its middle held. A reconstruction may have been missed.", "The remaining notes are on the crystal's structure and ground state.", "The gap in r²SCAN+rVV10 is typically 20 to 30% too narrow, by our tests."], "values": {"surface_energy_J_per_m2": 0.19, "ionisation_energy_eV": 6.25, "electron_affinity_eV": 2.25, "ionisation_energy_hse06_eV": 6.8, "electron_affinity_hse06_eV": 1.81, "gap_at_face_eV": 3.69, "filled_surface_states_above_valence_top_eV": 0.31, "tensile_surface_stress_averaged_over_directions_N_per_m": 0.1, "outer_atoms_move_out_from_slab_middle_A": {"F": 0.06}}, "structure": {"cell": {"a": 4.5, "b": 6.14, "c": 12.531, "beta": 89.49}, "sites": [["Na", "2a", 0.2062, 0, 0.4115], ["B", "2a", 0.2924, 0.2337, 0.5954], ["C", "2a", 0.2518, 0.8872, 0.7214], ["C", "2a", 0.3204, 0.5354, 0.1425], ["C", "2a", 0.3299, 0.7601, 0.8084], ["C", "2a", 0.3765, 0.088, 0.6976], ["C", "2a", 0.4109, 0.6548, 0.23], ["C", "2a", 0.451, 0.3344, 0.1234], ["H", "2a", 0.0505, 0.1804, 0.5605], ["H", "2a", 0.2872, 0.4265, 0.6193], ["H", "2a", 0.4818, 0.212, 0.5246], ["F", "2a", 0.0331, 0.8066, 0.6577], ["F", "2a", 0.1119, 0.6101, 0.0774], ["F", "2a", 0.1947, 0.5712, 0.8284], ["F", "2a", 0.2746, 0.8501, 0.2444], ["F", "2a", 0.3685, 0.2152, 0.0404]], "relaxed_in": "r²SCAN+rVV10", "starting_structure": "a measured one from the Crystallography Open Database", "slab": {"atoms": 160, "thickness_A": 18.2, "surface_cell": {"a": 6.14, "b": 15.49, "gamma": 90.0}}}, "ground_state": {"method": "r²SCAN+rVV10", "program": "dft", "energy_above_hull_meV_per_atom": 727, "magnetic_order": "none"}, "notes_on_the_results": {"notes": ["The remaining notes are on the crystal's structure and ground state.", "Its volume ends 8% smaller than in the measured structure from which it began. The calculation leaves out thermal and zero-point expansion."]}, "run_times": {"this_property": ["The learned potential PET-OMat, first guess at the structure, which DFT may not use (32 atoms): 20 s on 4 vCPUs (AMD EPYC).", "The learned potential PET-OMat, screening and relaxations of candidate slabs, 4 runs: from 3.3 min (at most 128 atoms, 1 face) to 24 min (at most 128 atoms, 12 faces) on 16 vCPUs, summing to 37 min.", "r²SCAN+rVV10 relaxation in a fixed cell, 7 runs (cell with vacuum): from 17 s (32 atoms, 12 k-points, 7 steps) to 2.2 min (160 atoms, 6 k-points, 8 steps) on 16 vCPUs (AMD EPYC), summing to 8.2 min.", "r²SCAN+rVV10 single point, 12 runs: from 6 s (32 atoms, 40 k-points) to 65 s (160 atoms, 8 k-points, cell with vacuum) on 16 vCPUs, summing to 4.5 min.", "r²SCAN+rVV10 single point (32 atoms, 6 k-points, cell with vacuum): 22 s on 4 vCPUs (Intel Xeon).", "r²SCAN+rVV10 single point with band energies, 4 runs: from 9 s (32 atoms, 30 k-points, bands at 1 k-point) to 2.0 min (160 atoms, 8 k-points, bands at 14 k-points, cell with vacuum) on 16 vCPUs (AMD EPYC), summing to 4.2 min.", "r²SCAN+rVV10 single point with band energies (32 atoms, 18 k-points, bands at 1 k-point): 22 s on 4 vCPUs (Intel Xeon).", "HSE06 single point with band energies (32 atoms, 18 k-points, bands at 2 k-points): 29 s on 16 vCPUs (AMD EPYC).", "HSE06 single point, 3 runs (cell with vacuum): from 20 s (32 atoms, 6 k-points) to 36 s (96 atoms, 2 k-points) on 16 vCPUs (AMD EPYC), summing to 88 s.", "Together these used 15 vCPU-hours.", "These runs were for 4 cuts of its faces together."]}}